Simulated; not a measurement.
{"property": "migration barrier of a dopant or an impurity", "host": "Cu2O", "host_structure": "cuprite", "guest": "Ga", "defect": "interstitial Ga", "charge": 1, "unpaired_electrons": 0, "choice_of_charge": "A rough first look in r²SCAN tried the charges +3 and +1, and set aside +3, for which it had no lowest form that held its carriers. This one was taken as the only one left. It needn't be the stable one at a given Fermi level.", "definition": "The highest point of the lowest path that was found on which the guest can travel without end in at least one direction, counted from the defect's lowest form (a form is a relaxed local minimum), at a fixed charge and spin. As for diffusion in equilibrium, the path needn't pass through that form, though a guest that starts there has to get out of it first. The guest may take a host atom's site while that atom stays beside it (within 3.3 Å for the lowest form, unless the path has a lower one, and about 4.7 Å on the way, or 0.3 Å more in the larger cell). It leaves out the energy to form the defect, and any trapping at others.", "method": "Plane-wave PAW DFT in our DFT code, on the host's r²SCAN lattice, with the supercell fixed and all atoms free. Forms were relaxed from many starts and joined by climbing-image elastic bands, in r²SCAN at 420 eV, in 96 sites with one mean-value k-point. The search then went on from its low forms and hops in 192 sites with one mean-value k-point. In all it took 129 relaxations and 105 bands in r²SCAN. r²SCAN's barrier is from single points on the deciding structures, at 520 eV with 2×2×2 k-points. HSE06's adds to each of those the change from r²SCAN to HSE06 in the 96-site cell, where both relaxed the forms and the bands. HSE06 had no search of its own. The barrier has no spin polarisation. Single points at 420 eV, with the searches' k-points, then tested the lowest form and the highest saddle against r²SCAN's triplet and, if that lay under 2.5 eV above, against a start with opposite spins. Warnings about magnetism can come from those. A charged cell has a uniform background, and no correction, which would nearly cancel in a barrier. There is no zero-point, thermal, spin–orbit or added dispersion term.", "known_errors": "Against measured barriers of interstitials, r²SCAN missed 13 in covalent semiconductors, mostly silicon, by 0.11 eV on average (at worst 0.75 too low); 5 of H, Li and He in TiO₂, SnO₂ and In₂O₃ by 0.42 eV on average (at worst 1.15 too low); and 10 loosely measured ones, most in nitrides, by 0.43 eV on average (at worst 1.15 too low). HSE06 did about as well. None was of a halogen or in HfO₂, ZrO₂ or Al₂O₃, and a measured barrier can include trapping or be along a harder direction. The search can miss a lower form or path. A second one, with other random starts and twice the effort, moved 3 of 97 barriers by over 0.1 eV. VASP, on the same structures, came within 0.02 eV of 18 r²SCAN barriers of closed-shell defects in hosts with a gap, on average, and 0.11 at worst.", "migration_barrier_eV": {"r2SCAN": 0.58, "HSE06": 0.64}, "r2SCAN_barrier_is_for_travel": "in all three dimensions", "directions": {"about": "These are r²SCAN's as relaxed, and those by extent count from form A. Directions and planes are in the conventional cell, and stand for their equivalents, which together may span more dimensions than one path does. All but the lowest had a lighter search, and so are upper bounds.", "r2SCAN_barriers_by_extent_of_travel_eV": {"in all three dimensions": 0.59}}, "path": {"about": "Structures and energies here are r²SCAN's as relaxed, before the final single points, and energies count from form A. A letter stands for all of a form's copies by symmetry, and a hop may be taken either way. Up to five of the lowest forms are listed, with those on the path. Other atoms than those named may lie well off their sites.", "forms": {"A": {"r2SCAN_energy_eV": 0.0, "is": "Ga 0.7 Å from a site of Cu, with a displaced Cu atom 2.8 Å from it. Nearest to the guest are 2 O at 1.85 to 1.91 Å and 1 Cu at 2.28 Å."}, "B": {"r2SCAN_energy_eV": 0.3, "is": "Ga 0.6 Å from a site of Cu, with a displaced Cu atom 2.3 Å from it. Nearest to the guest are 1 O at 1.93 Å and 1 Cu at 2.33 Å."}, "C": {"r2SCAN_energy_eV": 0.34, "is": "Ga between the sites. Nearest to the guest are 1 O at 1.96 Å and 1 Cu at 2.28 Å."}, "D": {"r2SCAN_energy_eV": 0.35, "is": "Ga between the sites, with a displaced Cu atom 2.4 Å from it. Nearest to the guest are 2 O at 1.91 Å and 1 Cu at 2.39 Å."}, "E": {"r2SCAN_energy_eV": 0.51, "is": "Ga between the sites. Nearest to the guest are 2 O at 2.30 Å and 6 Cu at 2.48 Å."}}, "hops": [{"hop": 1, "between": ["E", "E"], "largest_moves": "Ga by 3.0 Å", "r2SCAN_energies_along_it_eV": [0.51, 0.54, 0.59, 0.57, 0.58, 0.59, 0.54, 0.51], "is_the_highest": true}], "a_sequence_of_hops_that_repeats": [1], "at_the_highest_saddle": "Nearest to the guest are 2 O at 2.35 to 2.40 Å, 4 Cu at 2.38 to 2.52 Å, 2 O at 2.84 Å and 2 Cu at 2.89 to 2.91 Å.", "r2SCAN_top_of_the_lowest_path_found_that_passes_through_A_as_relaxed_eV": 0.79}, "r2SCAN_as_relaxed_by_sites_in_the_supercell_eV": {"96": 0.49, "192": 0.59, "96, for the larger cell's form and saddle": 0.56}, "structures": {"about": "The cells are the host's r²SCAN ones. The atoms are those within 4.5 Å of the guest, in Å from it, as r²SCAN relaxed them. The saddle needn't lie beside the lowest form.", "space_group": "Pn-3m (224)", "conventional_cell_ang": [[4.246, 0.0, 0.0], [0.0, 4.246, 0.0], [0.0, 0.0, 4.246]], "supercell_ang": [[8.491, 8.491, 8.491], [-8.491, 8.491, -8.491], [-8.491, 8.491, 8.491]], "lowest_form": ["Ga 0.00 0.00 0.00", "O 0.27 -1.81 0.27", "O 1.28 0.65 1.27", "Cu -1.55 0.54 -1.59", "Cu -1.75 2.07 0.48", "Cu 0.50 2.08 -1.76", "Cu -1.54 -1.80 -1.50", "Cu 0.38 1.78 2.45", "Cu 0.76 -2.66 -1.30", "Cu 2.46 1.78 0.38", "Cu -1.28 -2.67 0.78", "Cu -1.74 -0.27 2.55", "Cu 2.57 -0.27 -1.75", "O -0.65 3.09 -0.65", "O -2.75 0.83 1.47", "O 1.50 0.84 -2.76", "Cu 2.39 -0.37 2.38", "Cu -3.72 -0.28 0.36", "Cu 0.37 -0.26 -3.72", "Cu 2.69 -2.61 0.56", "Cu 0.56 -2.61 2.70", "O 3.49 -1.41 -0.63", "O -0.63 -1.41 3.50", "Cu 0.43 4.10 0.43", "O -2.86 0.89 -2.87", "O 1.69 -3.71 1.69"], "highest_saddle": ["Ga 0.00 0.00 0.00", "O 1.93 1.19 -0.60", "Cu 1.15 0.09 -2.08", "Cu -2.07 -0.12 1.17", "O -0.62 -1.21 1.97", "Cu 0.90 2.27 0.59", "Cu 0.56 -2.27 0.92", "O -2.63 1.03 -0.28", "O -0.31 -1.06 -2.62", "Cu -1.52 2.04 -1.38", "Cu -1.41 -2.06 -1.50", "Cu 2.90 0.10 0.54", "Cu 0.52 -0.11 2.93", "O 1.70 -3.04 -0.35", "O -0.37 3.03 1.73", "Cu 2.79 -2.05 -1.49", "Cu -1.51 2.04 2.82", "Cu -1.43 -0.03 -3.63", "Cu -3.65 0.01 -1.41", "O -0.39 3.02 -2.49", "O -2.51 -3.04 -0.37", "Cu 2.99 2.25 -1.63", "Cu -1.64 -2.27 3.03", "O 3.74 -1.05 1.72", "O 1.70 1.04 3.75", "Cu 0.70 2.09 -3.66", "Cu -3.68 -2.11 0.72", "Cu 0.70 -2.16 -3.67", "Cu -3.68 2.14 0.72", "Cu 2.77 2.11 2.71", "Cu 2.69 -2.13 2.79", "Cu -1.43 4.14 0.71", "Cu 0.69 -4.15 -1.41", "Cu 0.64 4.16 -1.47", "Cu -1.49 -4.18 0.66"]}, "warnings_in_any_run_including_those_set_aside": {"cutoff_below_recommended": "The cutoff of 420 eV is below the recommended 500 eV.", "barrier_in_doubt": "The path is highest at an end point, so it has no barrier, to the accuracy of force_tolerance.", "neb_end_point": "The last end point is at least 0.044 eV higher than another geometry on the same side of the energy maximum, so the barrier from this end point is underestimated.", "lost_moment": "An atom or the cell lost its initial magnetic moment.", "no_starting_moments": "The calculation may have missed a lower-energy magnetic state."}, "run_times": ["a first look at one charge, with several r²SCAN relaxations side by side, in our DFT code (97 atoms): 276 s on 16 vCPUs (AMD EPYC).", "a stretch of the search, which is many r²SCAN relaxations and elastic bands, in our DFT code, 9 runs (97 to 193 atoms): 1,722 to 6,921 s each on 16 vCPUs (AMD EPYC).", "r²SCAN single point, in our DFT code, 2 runs (97 atoms): 33 to 35 s each on 16 vCPUs (AMD EPYC).", "r²SCAN single point, at the higher cutoff and on the finer mesh, in our DFT code, 5 runs (193 atoms): 331 to 408 s each on 16 vCPUs (AMD EPYC).", "relaxations in r²SCAN and then in HSE06, in our DFT code (97 atoms): 197 s on 16 vCPUs (AMD EPYC).", "elastic bands in r²SCAN and then in HSE06, with their ends' relaxations, in our DFT code, 4 runs (97 atoms): 810 to 1,541 s each on 16 vCPUs (AMD EPYC).", "HSE06 single point, in our DFT code (97 atoms): 144 s on 16 vCPUs (AMD EPYC).", "r²SCAN single points that test a closed shell against spin-polarised states, in our DFT code (193 atoms): 649 s on 16 vCPUs (AMD EPYC).", "r²SCAN and HSE06 single points that test a closed shell against spin-polarised states, in our DFT code, 2 runs (97 atoms): 835 to 882 s each on 16 vCPUs (AMD EPYC)."]}